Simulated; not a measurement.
{"formula": "Fe5Co4", "space_group": "I4/mmm", "property": "relaxed structure and formation energy", "method": {"name": "r²SCAN", "program": "dft", "known_error": "On magnetic metals in our tests, it missed measured formation enthalpies by 0.08 eV per atom and volumes by 2% on average. Its competing phases and elements may have used one too. Put on one zero, their energies agreed within 0.13 meV per atom in nine of ten, but about one magnetic run in fifty ended in another state."}, "notes": ["A learned potential took the relaxation's first steps, and DFT finished it. No distortion of lower symmetry was looked for, except any that an order of spins or orbitals brings, so the crystal may be unstable against one.", "The hull is built from a list of measured and predicted phases of these elements, in the same method. Most of those were relaxed by a learned potential and then loosely by DFT, which in a few left the potential's cell as it was.", "In our tests the cohesive energies of 22 transition metals missed by 0.4 eV per atom on average, and a compound carries its elements' errors in proportion.", "The states at the Fermi level are averaged over about 0.1 eV.", "A label such as Fe1 counts that element's sites, in the structure's order.", "The formation energy is relative to ferromagnetic bcc Fe and ferromagnetic fcc Co (lower in r²SCAN than its usual form).", "Our list of phases has no other structure of this formula, so none was compared.", "r²SCAN puts the magnetic metals Cr, Fe and Co too low in energy beside many of their compounds, so one that has been made can seem unstable, most of all where that element is among its competing phases. In our tests, the formation energies of CoSb, Co₂P, Zr₂Co, HfCo₂, FeGe, FeSi and Cr₃Si lay about 0.1 to 0.2 eV per atom above measured ones, but those of Pt's alloys with Cr or Fe (CrPt₃, FePt, FePt₃ and Fe₃Pt) lay about as far below.", "r²SCAN can give a metal moments that are too large, or that the real one lacks, and can choose the wrong order."], "values": {"formation_energy_eV_per_atom": -0.154, "energy_above_hull_meV_per_atom": 53, "cohesive_energy_eV_per_atom": 4.85, "band_gap_eV": 0.0, "states_at_fermi_level_per_eV_per_atom": 0.43, "unenhanced_sommerfeld_coefficient_mJ_per_K2_per_mol_of_atoms": 1.02, "density_g_per_cm3": 8.33, "volume_Å3_per_atom": 11.4, "magnetic_order": "ferromagnetic", "kind_of_order_is_decided_in_this_method": true, "net_moment_μB_per_formula_unit": 21.49, "dimensions_of_bonding": 3, "is_polar": false, "nearest_neighbours_Å": {"Fe–Co": 2.44}, "neighbours": {"Fe1": "8 Co at 2.46 Å and 6 Fe (4 at 2.81 and 2 at 2.82 Å)", "Fe2": "6 Co (4 at 2.44 and 2 at 2.84 Å) and 8 Fe (4 at 2.49 and 4 at 2.81 to 2.89 Å)", "Co": "8 Fe (4 at 2.44, 2 at 2.46 and 2 at 2.84 Å) and 6 Co (2 at 2.45, 2 at 2.82 and 2 at 2.84 Å)"}, "lowest_mixture_of_other_formulas": [{"formula": "Fe9Co7", "space_group": "Pm-3m", "share_of_atoms": 0.889, "formation_energy_eV_per_atom": -0.205, "structure_is_from": "the Materials Project"}, {"formula": "FeCo", "space_group": "Pm-3m", "share_of_atoms": 0.111, "formation_energy_eV_per_atom": -0.219, "structure_is_from": "the Materials Project"}], "energy_above_that_mixture_meV_per_atom": 53}, "structure": {"cell": {"a": 8.523, "c": 2.825}, "sites": [["Fe", "2a", 0, 0, 0], ["Fe", "8i", 0.3302, 0, 0], ["Co", "8h", 0.3333, 0.3333, 0]], "relaxed_in": "r²SCAN", "before_relaxation": {"source": "a calculated one from the Alexandria database", "space_group": "I4/mmm", "cell": {"a": 8.548, "c": 2.824}, "sites": [["Fe", "2a", 0, 0, 0], ["Fe", "8i", 0.3323, 0, 0], ["Co", "8h", 0.3347, 0.3347, 0]]}}, "notes_on_the_results": {"notes": ["The relaxed crystal is itself among the listed phases, one from Alexandria."]}, "run_times": {"relaxation_and_ground_state": ["The learned potential PET-OMat, first guess at the structure, which DFT may not use (9 atoms): 4 s on 4 vCPUs (AMD EPYC).", "r²SCAN single point, 8 runs: from 5 s (9 atoms, 81 k-points, spin-polarised) to 35 s (18 atoms, 324 k-points, spin-polarised, light settings) on 4 vCPUs, summing to 2.5 min.", "r²SCAN single point, 3 runs (18 atoms, 324 k-points, spin-polarised, light settings): 9 to 19 s each on 16 vCPUs (AMD EPYC), summing to 44 s.", "r²SCAN single point, 2 runs (spin-polarised, light settings): 3 s (18 atoms, 324 k-points) and 4 s (36 atoms, 160 k-points) on one H100 GPU.", "r²SCAN relaxation, 2 runs (9 atoms, 375 k-points, spin-polarised): 19 s (6 steps) and 2.2 min (7 steps) on 4 vCPUs.", "r²SCAN relaxation (36 atoms, 108 k-points, spin-polarised, 9 steps): 93 s on 16 vCPUs (AMD EPYC).", "r²SCAN single point (9 atoms, 648 k-points, spin-polarised, light settings): 52 s on 4 vCPUs (AMD EPYC).", "r²SCAN single point (18 atoms, 324 k-points, spin-polarised, light settings): 2.9 min on 16 vCPUs (AMD EPYC).", "r²SCAN single point (9 atoms, 648 k-points, spin-polarised, light settings): 32 s on one H100 GPU.", "r²SCAN single point, with its SCF unconverged (9 atoms, 648 k-points, spin-polarised, light settings): 2.0 min on 4 vCPUs (AMD EPYC 9R45).", "r²SCAN single point with band energies (9 atoms, 768 k-points, bands at 230 k-points, spin-polarised): 55 s on 4 vCPUs (Intel Xeon 6975P-C).", "Together these used 2.0 vCPU-hours and 39 s of an H100."]}}